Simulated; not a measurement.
{"formula": "Bi4In2S9", "space_group": "P-3c1", "property": "point defect", "of": {"defect": "Sn on In's site"}, "method": {"name": "HSE06 supercell at one k-point, with the atoms held where r²SCAN+rVV10 left them after a search in PBEsol, and corrected for its size", "program": "VASP 6.6.1, with our DFT code for the band gap and the permittivities, and pydefect 0.10.1 for the correction"}, "notes": ["Charges from +1 to −1 were calculated, in a supercell of 90 atoms whose images lie 11.9 Å apart. There, at one mean-value k-point, away from Γ, VASP relaxed eleven defect structures with PBEsol, and then, with r²SCAN+rVV10, the best at each charge that the defect held. A relaxation stops, often at its first step in the second functional, once it is predicted to gain under 4 meV more in the first or 8 meV in the second, and that gain is counted. One that runs out of steps may have up to 50 meV left. The size correction (after Kumagai and Oba) uses a static permittivity of 36 to 42 by axis.", "Only the nearest neighbours are listed, so longer bonds may be left out.", "The remaining notes are on the crystal's structure and ground state.", "The ground state's band edges weren't searched for again with spin–orbit coupling, so its gap with that may be too wide. The ground state's two gaps alone don't show whether spin–orbit coupling has inverted the bands.", "Without spin–orbit coupling, the gap in r²SCAN+rVV10 of a compound of Pb, Bi or Po can be far wider than the real one, as it is in PbTe and Bi₂Te₃.", "With spin–orbit coupling a gap in r²SCAN+rVV10 is usually too narrow, unless the bands are inverted, so it needn't be nearer the real one than the gap without."], "values": {"host_band_gap_eV": 1.26, "stable_charges": [1, -1], "transition_levels": [{"charges": "+1/-1", "above_valence_band_eV": 0.83, "below_conduction_band_eV": 0.43}]}, "structure": {"cell": {"a": 6.896, "c": 18.559}, "sites": [["Bi", "4d", "1/3", "2/3", 0.02], ["Bi", "4d", "1/3", "2/3", 0.3137], ["In", "4c", 0, 0, 0.1509], ["S", "6f", 0.2833, 0, 0.25], ["S", "12g", 0.0316, 0.348, 0.9142]], "relaxed_in": "r²SCAN+rVV10", "starting_structure": "a calculated one from the Alexandria database"}, "ground_state": {"method": "r²SCAN+rVV10", "program": "our DFT code", "energy_above_hull_meV_per_atom": 69, "magnetic_order": "none"}, "notes_on_the_results": {"notes": ["VASP then ran HSE06 on four of the defect's structures and on the perfect cell, with the atoms held. Those are the states that were stable in r²SCAN or might become so, and the hybrid hasn't tested any other charge. The valence-band top is the perfect cell's highest level, moved by r²SCAN's step from its k-point to the true top, and the gap of 1.3 eV is HSE06's by our DFT code. These values leave out spin–orbit coupling, which narrows the ground state's gap by 0.34 eV.", "As the Fermi level rises through the gap, the defect's charge goes from +1 to −1. (+1/−1) lies 0.83 eV above the valence-band top and 0.43 eV below the conduction-band bottom. It takes more than one electron at once (negative U), and there the charge 0 lies 0.12 eV higher.", "Counting from the valence-band top, the study from r²SCAN+rVV10's energies, in the same gap, has (+1/0) at 0.84 eV; (0/−1) at 0.85 eV. That study's energy at a charge of 0 isn't plain r²SCAN's, whose self-interaction tends to spread a carrier. The trapped electron's energy is taken from its orbital, as calculated in the same structure without that carrier. Not all of that study's levels are settled.", "At a charge of +1, it has 6 S at 2.54 to 2.63 Å, where In had 6 S at 2.60 to 2.68 Å. At a charge of −1, it has 6 S at 2.76 to 2.83 Å, where In had 6 S at 2.60 to 2.68 Å.", "With self-interaction taken out, the study in r²SCAN traps an electron 0.42 eV from the conduction-band bottom, at a charge of 0. Methods can differ by half an eV or more on such a carrier, even on one structure."], "on_the_method": {"known_error": "Twenty donors' levels were 0.13 eV from measured ones on average, but the eight deeper than 0.1 eV were 0.3 off and the worst 1.2."}}, "run_times": {"this_property": ["Our DFT code, r²SCAN single point (30 atoms, 36 k-points): 43 s on 4 vCPUs (Intel Xeon Platinum 8259CL).", "Our DFT code, r²SCAN single point (30 atoms, 72 k-points): 13 s on 16 vCPUs (AMD EPYC).", "Our DFT code, r²SCAN single point with band energies, 2 runs (30 atoms, 36 k-points): 11 s (bands at 4 k-points) and 26 s (bands at 48 k-points) on 16 vCPUs (AMD EPYC).", "Our DFT code, HSE06 single point (30 atoms, 36 k-points): 3.1 min on 32 vCPUs (AMD EPYC).", "Our DFT code, r²SCAN single point with band energies (30 atoms, 36 k-points, bands at 4 k-points): 18 s on 4 vCPUs (AMD EPYC 9R45).", "Our DFT code, r²SCAN DFPT Γ-point phonons, permittivity and Born charges with their ground state (30 atoms, 36 k-points, further k-points of its own for the field's response): 11 s on one H100 GPU.", "pydefect, finite-size charge corrections, 18 runs: 2 to 5 s each on 4 vCPUs, summing to 50 s.", "Its runs, timed or not, include those on the perfect crystal, and the semilocal search for the defect's structures."]}}